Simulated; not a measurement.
{"formula": "La3Au3Bi4", "space_group": "I-43d", "property": "point defect", "of": {"defect": "Au vacancy"}, "method": {"name": "HSE06 supercell at one k-point, with the atoms held where r²SCAN+rVV10 left them after a search in PBEsol, and corrected for its size", "program": "VASP 6.6.1, with our DFT code for the band gap and the permittivities, and pydefect 0.10.1 for the correction"}, "notes": ["Charges from +1 to −1 were calculated, in a supercell of 60 atoms whose images lie 10.3 Å apart. There, at one mean-value k-point, away from Γ, VASP relaxed five defect structures with PBEsol, and then, with r²SCAN+rVV10, the best at each charge that the defect held. A relaxation stops, often at its first step in the second functional, once it is predicted to gain under 4 meV more in the first or 8 meV in the second, and that gain is counted. One that runs out of steps may have up to 50 meV left. The size correction (after Kumagai and Oba) uses a static permittivity of 34.", "A shallow level's depth isn't the hybrid's own, since the model takes its mass and permittivity from the study in r²SCAN.", "The remaining notes are on the crystal's structure and ground state.", "The ground state's band edges weren't searched for again with spin–orbit coupling, so its gap with that may be too wide. The ground state's two gaps alone don't show whether spin–orbit coupling has inverted the bands.", "Without spin–orbit coupling, the gap in r²SCAN+rVV10 of a compound of Pb, Bi or Po can be far wider than the real one, as it is in PbTe and Bi₂Te₃.", "With spin–orbit coupling a gap in r²SCAN+rVV10 is usually too narrow, unless the bands are inverted, so it needn't be nearer the real one than the gap without."], "caution": "Some of these results are doubtful; see the notes after them.", "values": {"host_band_gap_eV": 0.77, "stable_charges": [0, -1], "transition_levels": [{"charges": "0/-1", "above_valence_band_eV": 0.01, "below_conduction_band_eV": 0.76, "kind": "shallow acceptor"}]}, "structure": {"cell": {"a": 10.334}, "sites": [["La", "12a", 0.375, 0, 0.25], ["Au", "12b", 0.875, 0, 0.25], ["Bi", "16c", 0.0874, 0.0874, 0.0874]], "relaxed_in": "r²SCAN+rVV10", "starting_structure": "a calculated one from the Materials Project"}, "ground_state": {"method": "r²SCAN+rVV10", "program": "our DFT code", "energy_above_hull_meV_per_atom": 0, "magnetic_order": "none"}, "notes_on_the_results": {"notes": ["VASP then ran HSE06 on two of the defect's structures and on the perfect cell, with the atoms held. Those are the states that were stable in r²SCAN or might become so, and the hybrid hasn't tested any other charge. The valence-band top is the perfect cell's highest level, moved by r²SCAN's step from its k-point to the true top, and the gap of 0.8 eV is HSE06's by our DFT code. These values leave out spin–orbit coupling, which narrows the ground state's gap by 0.20 eV.", "As the Fermi level rises through the gap, the defect's charge goes from 0 to −1. (0/−1) is shallow: no deeper state of its hole was found, and a hydrogen-like model with a calculated band mass of 0.9 free-electron masses binds it by roughly 0.011 eV. No positive state was found to be stable in the gap.", "Counting from the valence-band top, the study from r²SCAN+rVV10's energies, in the same gap, has (0/−1) shallow, about 0.011 eV from the valence-band top by a hydrogen-like model.", "At a charge of −1, its 4 nearest Bi (at first 2.91 Å away) move about 0.1 Å inwards, and its 4 nearest La (at first 3.16 Å away) move about 0.1 Å inwards.", "In HSE06 some of the charge is in a band at a charge of 0, so that state is left out.", "Much of the conduction-band bottom lies on La, whose 4f levels r²SCAN+rVV10 misplaces, so the defect's levels are less sure than usual.", "These further numbers aren't settled. A state at a charge of 0 isn't counted, since some of the charge is in a band. If it is counted, then by HSE06's own states, at 0 and −1, (0/−1) lies 0.13 eV above the valence-band top. The energy of so spread a hole depends on the cell. At its one k-point, the perfect crystal's highest filled level lies 0.10 eV below the valence-band top, and the hole gains up to 0.08 eV by exchange with itself."], "on_the_method": {"known_error": "This sort of defect wasn't checked systematically, but donors' levels deeper than 0.1 eV were 0.3 eV from measured ones on average, and anion vacancies' 0.5 eV."}}, "run_times": {"this_property": ["Our DFT code, r²SCAN single point, 2 runs (20 atoms): 20 s (3×3×3 k-mesh) and 44 s (5×5×5 k-mesh) on 4 vCPUs (AMD EPYC).", "Our DFT code, r²SCAN single point with band energies, 2 runs (20 atoms, 4×4×4 k-mesh): 18 s (bands at 20 k-points) and 32 s (bands at 28 k-points) on 16 vCPUs (AMD EPYC).", "Our DFT code, r²SCAN single point with band energies (20 atoms, 4×4×4 k-mesh, bands at 12 k-points): 56 s on 4 vCPUs (AMD EPYC).", "Our DFT code, HSE06 single point with band energies (20 atoms, 3×3×3 k-mesh, bands at 3 k-points): 4.8 min on 16 vCPUs (AMD EPYC).", "Our DFT code, r²SCAN single point with band energies (20 atoms, 32 k-points, bands at 4 k-points): 32 s on 4 vCPUs (AMD EPYC).", "Our DFT code, r²SCAN DFPT Γ-point phonons, permittivity and Born charges with their ground state (20 atoms, 5×5×5 k-mesh, further k-points of its own for the field's response): 5.3 min on 16 vCPUs (AMD EPYC).", "pydefect, finite-size charge corrections, 5 runs: 2 to 3 s each on 4 vCPUs (AMD EPYC), summing to 12 s.", "Its runs, timed or not, include those on the perfect crystal, and the semilocal search for the defect's structures."]}}